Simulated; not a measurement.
{"formula": "RhPt3", "space_group": "P4/mmm", "property": "magnetic ordering temperature, exchange couplings and magnons", "method": {"name": "r²SCAN linear response, with a classical Monte Carlo", "program": "The DFT code and UppASD 6.0.2"}, "notes": ["The spins are turned slightly, with all the electrons free to relax, and the energy is mapped on E = −Σ J e·e over pairs of unit vectors, so a positive J favours parallel spins.", "The Curie–Weiss temperature is much rougher than an ordering temperature, and can have the wrong sign where couplings compete.", "A coupling's neighbours are the number of such pairs that an atom of its first site has, on average.", "An element's sites are numbered as they come in the structure.", "The values leave out spin–orbit coupling.", "The remaining notes are on the crystal's structure and ground state.", "The magnetic orders were compared without spin–orbit coupling, which is strong on Rh, and can change which is lowest.", "r²SCAN can give a metal moments that are too large, or that the real one lacks, and can choose the wrong order."], "caution": "Some of these results are doubtful; see the notes after them.", "structure": {"cell": {"a": 2.759, "c": 7.88}, "sites": [["Rh", "1a", 0, 0, 0], ["Pt", "1b", 0, 0, 0.5], ["Pt", "2h", 0.5, 0.5, 0.2428]], "relaxed_in": "r²SCAN", "starting_structure": "a calculated one from the Alexandria database"}, "values": {"curie_temperature_K": 405, "mean_field_temperature_K": 695, "curie_weiss_temperature_K": 670, "model_keeps_the_order": true, "magnon_bandwidth_meV": 722, "mean_spins_with_what_they_induce_μB": {"Rh": 1.15, "Pt2": 0.47}, "chief_couplings": [{"pair": "Rh–Pt2", "distance_Å": 2.73, "neighbours": 8, "J_meV": 16.0}, {"pair": "Rh–Pt2", "distance_Å": 4.76, "neighbours": 16, "J_meV": 2.2}, {"pair": "Rh–Rh", "distance_Å": 2.76, "neighbours": 4, "J_meV": 33.3}, {"pair": "Rh–Rh", "distance_Å": 3.9, "neighbours": 4, "J_meV": -3.9}, {"pair": "Rh–Rh", "distance_Å": 8.28, "neighbours": 4, "J_meV": -4.2}, {"pair": "Pt2–Pt2", "distance_Å": 2.76, "neighbours": 4, "J_meV": 9.2}, {"pair": "Pt2–Pt2", "distance_Å": 3.83, "neighbours": 1, "J_meV": -2.0}, {"pair": "Pt2–Pt2", "distance_Å": 3.9, "neighbours": 4, "J_meV": -0.42}, {"pair": "Pt2–Pt2", "distance_Å": 4.9, "neighbours": 4, "J_meV": 1.9}]}, "ground_state": {"method": "r²SCAN", "program": "dft", "energy_above_hull_meV_per_atom": 0, "magnetic_order": "ferromagnetic"}, "notes_on_the_results": {"notes": ["In this calculation it is a metal. The moment on Pt1 (0.24 μB) counts as induced, and not as a spin. Induced moments are by Hirshfeld's partitioning.", "All of one atom's couplings add up to: Rh +246, Pt2 +121 meV. The model fades them out between 12 and 24 Å, and each sum is of the faded ones, though the chief couplings are given whole.", "In the model this order is stable against every small turn, so no spiral, canting or other order lies lower.", "Moments this small change their size as they turn, which the model leaves out, so the temperatures may be wrong by a factor of two or more. Couplings that oppose this order cancel 32% of those that favour it. The Monte Carlo's figure is sensitive to errors in that share.", "The magnons are from linear spin-wave theory without anisotropy, and the long waves depend too much on distant couplings to be settled. The higher magnons would be broadened by the electrons' spin flips. The model holds these small moments at a fixed size, so its magnons may be far off.", "The response is on a k-mesh of 1,600 points, with a smearing of 0.1 eV.", "A metal's distant couplings converge slowly. In our test on 142 metals of up to 16 atoms, by the force theorem, a k-mesh 1.5 times as fine, with the couplings faded out by 36 Å, changed the mean-field temperature by a median 1%. It changed those stiffnesses and magnon speeds that we would give as values by a median 3%, and one in ten by over 14%, and it reversed the order's stability against small turns in 9 of the metals."]}, "run_times": {"this_property": ["r²SCAN single point (4 atoms, 256 k-points, spin-polarised, light settings): 8 s on 4 vCPUs (Intel Xeon).", "r²SCAN single point with exchange couplings (4 atoms, 1,600 k-points, spin-polarised): 7.0 min on 8 vCPUs (Intel Xeon).", "UppASD, classical Heisenberg Monte Carlo temperature scan with the model's ground state and spin waves (3 spins and 4,359 couplings per cell, supercells of some thousands of spins): 11 min on 4 vCPUs (AMD EPYC).", "Together these used 1.7 vCPU-hours."]}}